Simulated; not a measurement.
{"formula": "K2U2ZrS6", "space_group": "C2/m", "property": "electric field gradients and quadrupole couplings", "method": {"name": "r²SCAN+rVV10", "program": "dft", "known_error": "In our tests on 74 crystals, none a known magnet or with a U, 83 quadrupole couplings lay typically 10% from the measured ones, but small ones can be far off, and in four salts with nearly degenerate d orbitals Fe's Mössbauer splittings were mostly 1.6 to 3 times too large."}, "notes": ["The gradients are for atoms at rest. Vzz is the tensor's principal value of largest size. A coupling is the size of eQVzz/h, for the isotope's tabulated quadrupole moment Q (Stone, IAEA, INDC(NDS)-0833, 2021). A site's number counts its element's sites in the structure's order.", "Spin–orbit coupling is left out, which can move the gradients at and beside U. In our tests it moved some heavy elements' by next to nothing, and Bi's in Bi₂Se₃ by over half.", "The gradients are those of the magnetic state, whose order, uneven filling of the orbitals or slight distortion can give a site a gradient or an asymmetry that the structure's symmetry forbids. Where it makes a site's atoms differ, the largest is given. An NQR line leaves out the hyperfine field of that order, which would split it.", "The remaining notes are on the crystal's structure and ground state.", "A partly filled 5f shell has several states in r²SCAN, and a calculation can end in one that is up to 0.1 eV per atom above the lowest, with another gap and another ranking of the magnetic orders.", "The ground state's moments on uranium are the spins alone, without the orbital moments that spin–orbit coupling brings. The real moments on uranium, and their order, may be quite different, or they may vanish.", "r²SCAN puts the filled 5f levels of uranium too high and the empty ones too low, which can close a gap, and then makes its magnetic order unreliable.", "r²SCAN+rVV10 can give a metal moments that are too large, or that the real one lacks, and can choose the wrong order."], "caution": "Some of these results are doubtful; see the notes after them.", "structure": {"cell": {"a": 6.875, "b": 11.767, "c": 7.775, "beta": 107.18}, "sites": [["K", "4g", 0, 0.1696, 0], ["U", "4h", 0, 0.3343, 0.5], ["Zr", "2c", 0, 0, 0.5], ["S", "4i", 0.2448, 0, 0.2993], ["S", "8j", 0.2256, 0.1583, 0.7006]], "relaxed_in": "r²SCAN+rVV10", "starting_structure": "a calculated one from the Alexandria database"}, "values": {"sites": {"K": {"Vzz_1e21_V_per_m2": -1.7, "asymmetry": 0.08, "Vzz_axis": "at 48° to its shortest bond (to S)", "isotope": "39K", "quadrupole_coupling_size_MHz": 2.47, "highest_NQR_line_MHz": 1.24}, "U": {"Vzz_1e21_V_per_m2": null}, "Zr": {"Vzz_1e21_V_per_m2": -1.03, "asymmetry": 0.51, "isotope": "91Zr", "quadrupole_coupling_size_MHz": 4.37, "highest_NQR_line_MHz": 1.25}, "S1": {"Vzz_1e21_V_per_m2": 1.47, "asymmetry": 0.26, "isotope": "33S", "quadrupole_coupling_size_MHz": 2.46, "highest_NQR_line_MHz": 1.24}, "S2": {"Vzz_1e21_V_per_m2": 1.93, "asymmetry": 0.29, "isotope": "33S", "quadrupole_coupling_size_MHz": 3.24, "highest_NQR_line_MHz": 1.64}}}, "ground_state": {"method": "r²SCAN+rVV10", "program": "dft", "energy_above_hull_meV_per_atom": 31, "magnetic_order": "ferromagnetic", "kind_of_order_is_decided_in_this_method": false}, "notes_on_the_results": {"notes": ["In 10²¹ V/m², Vzz comes out as +13.4 (asymmetry 0.02) at U. That isn't given as a value, since the f shell may be partly filled, and this calculation can't be relied on for which of its orbitals are filled.", "At Zr, S1 and S2, a coarser mesh of k-points may change the gradient by up to a quarter, or by 0.04 × 10²¹ V/m² where it is small.", "The remaining notes are on the crystal's structure and ground state.", "The magnetic order is undecided, since an order that lay near or below parallel spins in rougher runs has no final run on this structure.", "The ground state's bands, in r²SCAN+rVV10, touch or overlap only slightly, and that functional can close a real gap."]}, "run_times": {"this_property": ["r²SCAN+rVV10 single point with electric field gradients, with its SCF unconverged, 2 runs (22 atoms, spin-polarised): 21 min (180 k-points) and 36 min (336 k-points) on 16 vCPUs (Intel Xeon).", "r²SCAN+rVV10 single point with electric field gradients, 2 runs (22 atoms, spin-polarised): 18 min (180 k-points) and 54 min (336 k-points) on 32 vCPUs (Intel Xeon).", "Together these used 54 vCPU-hours."]}}